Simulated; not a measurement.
{"formula": "La4ZnSn3", "space_group": "Pmm2", "property": "orbital make-up of the electronic states", "method": {"name": "r²SCAN, with Löwdin's projections of the states", "program": "our DFT code", "known_error": "In our tests on 61 crystals, our DFT code and VASP agreed within 0.05 eV on a centre and 1 point on a share nine times in ten, but another choice of orbitals often changes a share by 10 to 60% of itself, and typically moves a centre by 0.1 eV, or by 0.3 for an early metal's d and 0.7 for a metal's p."}, "notes": ["Our DFT code projects the states on free atoms' orbitals, made orthogonal by Löwdin's method, and our own script averages over energy, so counts and shares are approximate.", "A shell's centre is the mean energy of the middle 80% of its filled states, over all its element's atoms, and its marks are the means around their 10% and 90% points. Its count includes its share of the bonds, so a formally empty shell has one too.", "In our tests against measurement (in arXiv:1505.05245 and arXiv:2007.11150), r²SCAN put the d states of Zn and Cd 1.6 to 3.2 eV too high.", "Energies are from the Fermi level, and states are counted down to −12 eV, or −17 for La 5d, Zn 3d, Sn 5s and Sn 5p. A shell may have gaps between its marks, so its centre is a mean and needn't be a level. Weight in a distant band can pull a mark far out, and the centre too.", "Densities of states are of both spins, and are converged to about 5%, except beside narrow peaks and in dips. Those at the Fermi level are averaged over about 0.1 eV, so beside a steep edge they take in its tail.", "The rest of the states lies in shells that aren't named, such as most elements' outer s, or in no orbital, as between the atoms. Most metals' empty p shells aren't projected on, so their neighbours' counts and shares take in part of that weight.", "The d shell of La is wide enough to take in part of the neighbours' states, so its weight in the filled states and at the Fermi level can be too high.", "The f shell of La is empty in the free atom, so its count is mixed in from other states, and its weight in the filled states and at the Fermi level depends much on the projection.", "These states are calculated without spin–orbit coupling, which would split Sn 5p.", "The remaining notes are on the crystal's structure and ground state.", "r²SCAN can give a metal moments that are too large, or that the real one lacks, and can choose the wrong order."], "values": {"filled_shells": {"La 5d": {"electrons_per_atom": 2.2, "centre_eV": -1.5, "lower_mark_eV": -5.4, "upper_mark_eV": -0.3}, "La 4f": {"electrons_per_atom": 0.1, "centre_eV": -1.26, "lower_mark_eV": -4.1, "upper_mark_eV": -0.2}, "Zn 3d": {"electrons_per_atom": 9.9, "centre_eV": -7.03, "lower_mark_eV": -7.2, "upper_mark_eV": -6.9}, "Sn 5s": {"electrons_per_atom": 1.4, "centre_eV": -7.26, "lower_mark_eV": -8.7, "upper_mark_eV": -4.8}, "Sn 5p": {"electrons_per_atom": 2.9, "centre_eV": -1.97, "lower_mark_eV": -4.3, "upper_mark_eV": -0.7}}, "states_at_the_fermi_level_per_eV_per_atom": 0.54, "mean_states_per_eV_per_atom_in_ranges_from_the_fermi_level": {"−1.5 to 0 eV": 0.78, "−0.3 to 0 eV": 0.61, "0 to 0.3 eV": 0.63, "0 to 1.5 eV": 0.85}, "shares_at_the_fermi_level_percent": {"La 5d": 71, "Sn 5p": 14, "La 4f": 5, "Sn 5s": 1, "the rest": 10}, "states_at_the_fermi_level_per_eV_per_atom_of_its_element": {"La 5d": 0.77, "La 4f": 0.056, "Zn 3d": 0.007, "Sn 5s": 0.009, "Sn 5p": 0.2}}, "structure": {"cell": {"a": 4.469, "b": 4.687, "c": 12.009}, "sites": [["La", "1a", 0, 0, 0], ["La", "1b", 0, 0.5, 0.4916], ["La", "1c", 0.5, 0, 0.7118], ["La", "1d", 0.5, 0.5, 0.2174], ["Zn", "1a", 0, 0, 0.2791], ["Sn", "1b", 0, 0.5, 0.7712], ["Sn", "1c", 0.5, 0, 0.4263], ["Sn", "1d", 0.5, 0.5, 0.938]], "relaxed_in": "r²SCAN", "starting_structure": "a calculated one from the Alexandria database"}, "ground_state": {"method": "r²SCAN", "program": "our DFT code", "energy_above_hull_meV_per_atom": 77, "magnetic_order": "antiferromagnetic"}, "notes_on_the_results": {"notes": ["Within 1.5 eV of the Fermi level the density of states, per eV and atom and averaged over about 0.1 eV, is highest (1.79) at the upper end of that range. Within 1.5 eV of the Fermi level it is lowest (0.54) at −0.05 eV."]}, "run_times": {"this_property": ["Our DFT code, r²SCAN single point with density of states (16 atoms, 192 k-points, 630-point k-mesh for the density of states, spin-polarised): 8.8 min on 16 vCPUs (AMD EPYC)."]}}